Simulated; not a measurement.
{"formula": "Y2NiIr", "space_group": "Fm-3m", "property": "relaxed structure and formation energy", "method": {"name": "r²SCAN", "program": "our DFT code", "known_error": "On alloys and other crystals with few anions or none in our tests, it missed measured formation enthalpies by 0.05 eV per atom and volumes by 1.5% on average. Its competing phases and elements may have used any of our builds. Put on one zero, their energies agreed within 0.13 meV per atom in nine of ten, but about one magnetic run in fifty ended in another state."}, "notes": ["A learned potential took the relaxation's first steps, and DFT finished it. No distortion of lower symmetry was looked for, except any that an order of spins or orbitals brings, so the crystal may be unstable against one.", "The values with spin–orbit coupling rest on a further run, with no atom moved. All the others leave it out. In our tests on six compounds, our DFT code and VASP differed by 0.01 eV per atom on average in the coupling's effect on the formation energy.", "The hull is built from a list of measured and predicted phases of these elements, in the same method. Most of those were relaxed by a learned potential and then loosely by DFT, which in a few left the potential's cell as it was.", "In our tests the cohesive energies of 22 transition metals missed by 0.4 eV per atom on average, and a compound carries its elements' errors in proportion.", "The states at the Fermi level are averaged over about 0.1 eV.", "The formation energy is relative to hcp Y (ferromagnetic in r²SCAN, unlike the real metal; the moments lower that metal by about 40 meV per Y atom), ferromagnetic fcc Ni and fcc Ir.", "The relaxed crystal is itself among the listed phases, one from the Materials Project."], "values": {"formation_energy_eV_per_atom": -0.632, "energy_above_hull_meV_per_atom": 39, "cohesive_energy_eV_per_atom": 5.64, "band_gap_eV": 0.0, "states_at_fermi_level_per_eV_per_atom": 0.53, "unenhanced_sommerfeld_coefficient_mJ_per_K2_per_mol_of_atoms": 1.25, "density_g_per_cm3": 9.09, "volume_Å3_per_atom": 19.59, "magnetic_order": "none", "formation_energy_with_spin_orbit_eV_per_atom": -0.619, "band_gap_with_spin_orbit_eV": 0.0, "states_at_fermi_level_with_spin_orbit_per_eV_per_atom": 0.55, "dimensions_of_bonding": 3, "is_polar": false, "nearest_neighbours_Å": {"Y–Ir": 2.94, "Y–Ni": 2.94}, "neighbours": {"Y": "4 Ni at 2.94 Å, 4 Ir at 2.94 Å and 6 Y at 3.40 Å", "Ni": "8 Y at 2.94 Å and 6 Ir at 3.40 Å", "Ir": "8 Y at 2.94 Å and 6 Ni at 3.40 Å"}, "lowest_mixture_of_other_formulas": [{"formula": "Y5Ir3", "space_group": "P4/ncc", "share_of_atoms": 0.583, "formation_energy_eV_per_atom": -0.832, "structure_is_from": "the Materials Project"}, {"formula": "Y15Ni32", "space_group": "F-43m", "share_of_atoms": 0.228, "formation_energy_eV_per_atom": -0.371, "structure_is_from": "the Materials Project"}, {"formula": "Y2Ni3Ir", "space_group": "R-3m", "share_of_atoms": 0.189, "formation_energy_eV_per_atom": -0.533, "structure_is_from": "Alexandria"}], "energy_above_that_mixture_meV_per_atom": 39}, "structure": {"cell": {"a": 6.792}, "sites": [["Y", "8c", 0.25, 0.25, 0.25], ["Ni", "4a", 0, 0, 0], ["Ir", "4b", 0.5, 0.5, 0.5]], "relaxed_in": "r²SCAN", "before_relaxation": {"source": "a calculated one from the Materials Project", "space_group": "Fm-3m", "cell": {"a": 6.842}, "sites": [["Y", "8c", 0.25, 0.25, 0.25], ["Ni", "4a", 0, 0, 0], ["Ir", "4b", 0.5, 0.5, 0.5]]}}, "notes_on_the_results": {"notes": ["Another structure of this formula, one from OQMD in space group P2_1/m, lies 33 meV per atom below the crystal. That structure has a formation energy of −0.664 eV per atom and 20.9 Å³ per atom, and is listed with 8 atoms in its primitive cell. On its own mesh of k-points, that structure's gap is zero in r²SCAN.", "No lower state came from starting with parallel or opposed spins."]}, "run_times": {"relaxation_and_ground_state": ["The learned potential PET-OMat, first guess at the structure, which DFT may not use (4 atoms): 8 s on 4 vCPUs (AMD EPYC).", "Our DFT code, r²SCAN single point, 8 runs: from 4 s (4 atoms, 8×8×8 k-mesh, light settings) to 14 s (8 atoms, 256 k-points, spin-polarised, light settings) on 4 vCPUs (Intel Xeon), summing to 63 s.", "Our DFT code, r²SCAN relaxation, 2 runs (4 atoms, 4 steps): 9 s (8×8×8 k-mesh) and 18 s (14×14×14 k-mesh) on 4 vCPUs (Intel Xeon).", "Our DFT code, r²SCAN single point with band energies (4 atoms, 8×8×8 k-mesh, bands at 108 k-points): 10 s on 4 vCPUs (Intel Xeon).", "Our DFT code, r²SCAN single point with density of states (4 atoms, 12×12×12 k-mesh): 12 s on 4 vCPUs (Intel Xeon).", "Our DFT code, r²SCAN+SOC single point with density of states (4 atoms, 12×12×12 k-mesh): 7 s on 16 vCPUs (Intel Xeon).", "Together these used 9.9 vCPU-minutes."]}}